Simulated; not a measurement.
{"formula": "Na2AgZnF8", "space_group": "P-1", "property": "band gap", "method": {"name": "HSE06, without phonons or spin–orbit coupling", "program": "dft", "known_error": "We have no test on such magnets, and in our tests on 44 magnetic insulators of 3d metals HSE06 missed the measured gap by 0.7 eV on average."}, "notes": ["Whether the gap is direct is judged in the zone of the magnetic cell, which is twice as large as the crystal's primitive cell and folds its bands.", "The remaining notes are on the crystal's structure and ground state.", "r²SCAN can choose the wrong magnetic order, or give one to a crystal that really has none."], "values": {"band_gap_eV": 2.32, "gap_type": "indirect", "least_direct_gap_eV": 2.35, "sizes_of_the_largest_moments_within_atomic_spheres_μB": {"Zn": 0.31, "F": 0.18}}, "structure": {"cell": {"a": 4.817, "b": 4.929, "c": 6.906, "alpha": 84.5, "beta": 85.92, "gamma": 85.38}, "sites": [["Na", "2i", 0.4872, 0.5034, 0.7395], ["Ag", "1a", 0, 0, 0], ["Zn", "1b", 0, 0, 0.5], ["F", "2i", 0.1535, 0.2263, 0.2997], ["F", "2i", 0.1571, 0.1813, 0.7597], ["F", "2i", 0.3089, 0.7283, 0.9989], ["F", "2i", 0.3084, 0.7577, 0.4863]], "relaxed_in": "r²SCAN", "starting_structure": "a calculated one from the Alexandria database"}, "ground_state": {"method": "r²SCAN", "program": "dft", "energy_above_hull_meV_per_atom": 38, "band_gap_eV": 0.88, "magnetic_order": "antiferromagnetic"}, "run_times": {"this_property": ["HSE06 single point with band energies (24 atoms, 30 k-points, bands at 10 k-points, spin-polarised): 44 s on 16 vCPUs (AMD EPYC)."]}}